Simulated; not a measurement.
{"formula": "Cr(BF4)F", "space_group": "C2/c", "property": "infrared spectrum", "method": {"name": "r²SCAN+U (U = 1 eV on Cr), from the harmonic vibrations at Γ and the Born charges, with those charges from Berry phases, and with the electronic permittivity in HSE06", "program": "dft", "known_error": "In our tests of r²SCAN on 200 measured infrared and Raman lines of 41 crystals, half of the frequencies were within 1.6% and nine in ten within 7%, soft ones worst, but no intensity was compared with a measurement; none of those tests was on a magnet."}, "notes": ["In our tests HSE06's electronic permittivity was 5% below the measured one in MnO, and 7 to 25% below PBEsol+U's in four oxides.", "By symmetry, the optical modes are 8Ag + 10Bg, seen in Raman spectra alone; and 10Au + 11Bu, seen in infrared spectra alone.", "Only a few kinds of bond are examined in naming a mode's motion, so it may also stretch others.", "The lines are at their harmonic, transverse frequencies. Stability away from Γ wasn't calculated. Intensities are areas, averaged over directions and for a mole of the formula as it's written. A relative one has the largest as 100, and is null where symmetry forbids the line. Brackets give the direction of the field that is absorbed. Only the main shares of the kinetic energy are given.", "The remaining notes are on the crystal's structure and ground state.", "In our tests on five chlorides and bromides, the gap in r²SCAN with a U was up to 1.5 eV too narrow. We have tested no fluoride, whose gap may be several eV too narrow.", "r²SCAN+U can choose the wrong magnetic order, or give one to a crystal that really has none."], "caution": "Some of these results are doubtful; see the notes after them.", "values": {"infrared_active_lines": 21, "strongest_line_cm-1": 1111, "its_intensity_km_per_mol": 780, "total_intensity_km_per_mol": 2777, "highest_polar_longitudinal_frequency_cm-1": 1210, "lines": [{"frequency_cm-1": 34, "symmetry": "Bg", "relative_intensity": null, "raman_active": true, "kinetic_energy": "F 96%", "motion": "turns BF₄ groups"}, {"frequency_cm-1": 57, "symmetry": "Bu (⊥ b)", "relative_intensity": 0, "raman_active": false, "kinetic_energy": "F 93%", "motion": "turns BF₄ groups"}, {"frequency_cm-1": 66, "symmetry": "Bg", "relative_intensity": null, "raman_active": true, "kinetic_energy": "F 95%"}, {"frequency_cm-1": 68, "symmetry": "Au (∥ b)", "relative_intensity": 0, "raman_active": false, "kinetic_energy": "F 85%, Cr 15%", "motion": "turns BF₄ groups"}, {"frequency_cm-1": 75, "symmetry": "Ag", "relative_intensity": null, "raman_active": true, "kinetic_energy": "F 95%"}, {"frequency_cm-1": 94, "symmetry": "Bg", "relative_intensity": null, "raman_active": true, "kinetic_energy": "F 96%"}, {"frequency_cm-1": 107, "symmetry": "Bu (⊥ b)", "relative_intensity": 0, "raman_active": false, "kinetic_energy": "F 64%, Cr 35%"}, {"frequency_cm-1": 132, "symmetry": "Bg", "relative_intensity": null, "raman_active": true, "kinetic_energy": "F 95%"}, {"frequency_cm-1": 135, "symmetry": "Bu (⊥ b)", "relative_intensity": 3, "raman_active": false, "kinetic_energy": "F 68%, Cr 29%"}, {"frequency_cm-1": 144, "symmetry": "Bu (⊥ b)", "relative_intensity": 2, "raman_active": false, "kinetic_energy": "F 68%, Cr 28%"}, {"frequency_cm-1": 157, "symmetry": "Au (∥ b)", "relative_intensity": 2, "raman_active": false, "kinetic_energy": "Cr 79%, F 21%"}, {"frequency_cm-1": 162, "symmetry": "Bg", "relative_intensity": null, "raman_active": true, "kinetic_energy": "F 94%", "motion": "turns BF₄ groups"}, {"frequency_cm-1": 169, "symmetry": "Ag", "relative_intensity": null, "raman_active": true, "kinetic_energy": "F 94%"}, {"frequency_cm-1": 193, "symmetry": "Au (∥ b)", "relative_intensity": 0, "raman_active": false, "kinetic_energy": "F 65%, Cr 32%"}, {"frequency_cm-1": 197, "symmetry": "Bu (⊥ b)", "relative_intensity": 12, "raman_active": false, "kinetic_energy": "F 57%, Cr 42%"}, {"frequency_cm-1": 267, "symmetry": "Bu (⊥ b)", "relative_intensity": 4, "raman_active": false, "kinetic_energy": "Cr 60%, F 39%", "motion": "stretches Cr–F"}, {"frequency_cm-1": 278, "symmetry": "Ag", "relative_intensity": null, "raman_active": true, "kinetic_energy": "F 100%"}, {"frequency_cm-1": 280, "symmetry": "Au (∥ b)", "relative_intensity": 8, "raman_active": false, "kinetic_energy": "Cr 62%, F 38%"}, {"frequency_cm-1": 340, "symmetry": "Ag", "relative_intensity": null, "raman_active": true, "kinetic_energy": "F 100%", "motion": "bends BF₄ groups"}, {"frequency_cm-1": 344, "symmetry": "Au (∥ b)", "relative_intensity": 0, "raman_active": false, "kinetic_energy": "F 100%", "motion": "bends BF₄ groups"}, {"frequency_cm-1": 370, "symmetry": "Ag", "relative_intensity": null, "raman_active": true, "kinetic_energy": "F 100%", "motion": "bends BF₄ groups"}, {"frequency_cm-1": 405, "symmetry": "Au (∥ b)", "relative_intensity": 6, "raman_active": false, "kinetic_energy": "F 87%", "motion": "bends BF₄ groups"}, {"frequency_cm-1": 454, "symmetry": "Au (∥ b)", "relative_intensity": 4, "raman_active": false, "kinetic_energy": "Cr 65%, F 35%", "motion": "stretches Cr–F"}, {"frequency_cm-1": 505, "symmetry": "Bu (⊥ b)", "relative_intensity": 0, "raman_active": false, "kinetic_energy": "F 90%", "motion": "bends BF₄ groups"}, {"frequency_cm-1": 511, "symmetry": "Bg", "relative_intensity": null, "raman_active": true, "kinetic_energy": "F 92%", "motion": "bends BF₄ groups"}, {"frequency_cm-1": 514, "symmetry": "Ag", "relative_intensity": null, "raman_active": true, "kinetic_energy": "F 93%", "motion": "bends BF₄ groups"}, {"frequency_cm-1": 516, "symmetry": "Au (∥ b)", "relative_intensity": 0, "raman_active": false, "kinetic_energy": "F 91%", "motion": "bends BF₄ groups"}, {"frequency_cm-1": 528, "symmetry": "Bg", "relative_intensity": null, "raman_active": true, "kinetic_energy": "F 98%", "motion": "stretches Cr–F"}, {"frequency_cm-1": 552, "symmetry": "Bu (⊥ b)", "relative_intensity": 39, "raman_active": false, "kinetic_energy": "F 75%, Cr 25%", "motion": "stretches Cr–F"}, {"frequency_cm-1": 556, "symmetry": "Bu (⊥ b)", "relative_intensity": 4, "raman_active": false, "kinetic_energy": "F 88%", "motion": "bends BF₄ groups"}, {"frequency_cm-1": 567, "symmetry": "Bg", "relative_intensity": null, "raman_active": true, "kinetic_energy": "F 96%", "motion": "stretches Cr–F"}, {"frequency_cm-1": 778, "symmetry": "Au (∥ b)", "relative_intensity": 5, "raman_active": false, "kinetic_energy": "F 98%", "motion": "stretches B–F symmetrically"}, {"frequency_cm-1": 780, "symmetry": "Ag", "relative_intensity": null, "raman_active": true, "kinetic_energy": "F 98%", "motion": "stretches B–F symmetrically"}, {"frequency_cm-1": 957, "symmetry": "Bu (⊥ b)", "relative_intensity": 73, "raman_active": false, "kinetic_energy": "B 81%, F 18%", "motion": "stretches B–F antisymmetrically"}, {"frequency_cm-1": 958, "symmetry": "Bg", "relative_intensity": null, "raman_active": true, "kinetic_energy": "B 82%, F 18%", "motion": "stretches B–F antisymmetrically"}, {"frequency_cm-1": 1024, "symmetry": "Ag", "relative_intensity": null, "raman_active": true, "kinetic_energy": "B 80%, F 20%", "motion": "stretches B–F antisymmetrically"}, {"frequency_cm-1": 1048, "symmetry": "Au (∥ b)", "relative_intensity": 92, "raman_active": false, "kinetic_energy": "B 79%, F 21%", "motion": "stretches B–F antisymmetrically"}, {"frequency_cm-1": 1111, "symmetry": "Bu (⊥ b)", "relative_intensity": 100, "raman_active": false, "kinetic_energy": "B 79%, F 21%", "motion": "stretches B–F antisymmetrically"}, {"frequency_cm-1": 1154, "symmetry": "Bg", "relative_intensity": null, "raman_active": true, "kinetic_energy": "B 80%, F 20%", "motion": "stretches B–F antisymmetrically"}]}, "structure": {"cell": {"a": 7.384, "b": 8.145, "c": 7.166, "beta": 117.02}, "sites": [["Cr", "4a", 0, 0, 0], ["B", "4e", 0, 0.3331, 0.25], ["F", "4e", 0, 0.9099, 0.25], ["F", "8f", 0.0798, 0.23, 0.1448], ["F", "8f", 0.1552, 0.4279, 0.3953]], "relaxed_in": "r²SCAN+U (U = 1 eV on Cr)", "starting_structure": "a calculated one from the Alexandria database"}, "ground_state": {"method": "r²SCAN+U", "program": "dft", "energy_above_hull_meV_per_atom": 0, "magnetic_order": "ferromagnetic", "kind_of_order_is_decided_in_this_method": false}, "notes_on_the_results": {"notes": ["The second strongest line, at 1048 cm⁻¹, is 92% as strong as the strongest, so a small error could make them change places.", "The Born charges, as means over directions and each element's atoms, are 2.21 for Cr, 2.43 for B and −0.93 for F. A line's dipole needn't follow from the mean Born charges, since their principal values run from 1.80 to 2.77 for Cr and from −1.96 to −0.50 for F.", "The remaining notes are on the crystal's structure and ground state.", "The lowest calculated mixture of competing phases rests on the fitted energy of Cr, with which that metal's compounds are usually off by 0.1 eV for each of its atoms, and seldom by over 0.3. Alloys and other metal-rich compounds of Cr are left out in r²SCAN+U, and one of them might lower the mixture.", "The magnetic order is undecided, since the lowest states are too close to rank with confidence.", "The gap depends on the order: in r²SCAN+U and on the same k-points, another state, with opposed spins and no net moment, has a gap that is 0.07 eV wider."]}, "run_times": {"this_property": ["r²SCAN+U finite-difference Γ-point phonons with their ground state (14 atoms, 100 k-points, spin-polarised): 2.9 min on 16 vCPUs (AMD EPYC).", "r²SCAN+U single point with Berry-phase polarisation, 24 runs (14 atoms, 144 k-points, spin-polarised): 9 to 23 s each on 16 vCPUs, summing to 6.9 min.", "HSE06 single point (14 atoms, 30 k-points, spin-polarised): 1.7 min on 16 vCPUs (AMD EPYC).", "HSE06 DFPT permittivity and Born charges with their ground state (14 atoms, 30 k-points, further k-points of its own for the field's response, spin-polarised): 1.8 min on 32 vCPUs (AMD EPYC).", "Together these used 4.0 vCPU-hours."]}}